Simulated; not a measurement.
{"formula": "Ni3Ge2O5(OH)4", "space_group": "P31m", "property": "one free layer's structure and bands, and the energy to peel it off the crystal", "method": {"name": "r²SCAN+U+rVV10 (U = 2.4 eV on Ni)", "program": "dft", "known_error": "Layers with moments or a Hubbard U are all but untested against measurement, and in our tests of r²SCAN+rVV10 on others its exfoliation energies lay within the wide scatter of measurements for three crystals and 35% under the one measurement for a fourth, the gaps of 11 monolayers were on average a fifth narrower than tunnelling spectra give on a substrate (which itself narrows them), and the ionisation energies of three dichalcogenides were within 0.15 eV of the usual values on a substrate, so that with the narrow gaps their affinities came out 0.4 to 0.6 eV too large, while wide-gap BN's ionisation energy was 1.5 eV too small."}, "notes": ["The layers touch through hydrogen atoms and may be held by hydrogen bonds, which hold none of the crystals in our tests.", "A layer's two faces differ, and the crystal's layers all point one way, so the free layer's energy includes that of the field across it, which the crystal lacks.", "The layer is polar, so its ionisation energies and affinities are for its lower face and then its upper one, by the heights in its structure.", "The layer's gap and levels depend on the Hubbard U, and on the program: in our tests on three such layers, two programs' gaps differed by 0.03 to 0.5 eV.", "The layer's values leave out spin–orbit coupling.", "The free layer keeps the order of spins that it has within the crystal, and no other was tried.", "The shortest contact between the crystal's layers is O–H.", "The layer was relaxed with about 14 Å of vacuum between its images, keeping its symmetry, and wasn't tested for distortions or unstable vibrations. Its cell is converged to about 0.3% by its stress, with any steps made between relaxations in fixed cells.", "The space group and the ground state are the bulk crystal's, as are the sizes of the errors in the later notes, though their warnings about the method hold for the layer too.", "The remaining notes are on the crystal's structure and ground state.", "In our tests on oxides of divalent Mn or Ni, the gap in r²SCAN with a U was mostly too narrow, by up to 1.8 eV.", "r²SCAN+U+rVV10 can choose the wrong magnetic order, or give one to a crystal that really has none."], "caution": "Some of these results are doubtful; see the notes after them.", "values": {"exfoliation_energy_meV_per_Å2": 42.2, "exfoliation_energy_meV_per_atom": 59, "exfoliation_energy_without_relaxing_the_layer_meV_per_Å2": 51.8, "layer_band_gap_eV": 2.57, "layer_gap_is_direct": true, "layer_valence_top_at": "Γ", "layer_conduction_bottom_at": "Γ", "layer_ionisation_energy_eV": [3.43, 7.19], "layer_electron_affinity_eV": [0.86, 4.62], "layer_step_in_vacuum_level_eV": 3.77, "layer_magnetic_order": "ferromagnetic", "layer_net_moment_μB_per_formula_unit": 6.0, "layer_thickness_between_outermost_nuclei_Å": 5.39, "layer_strain_when_freed_percent": 0.0, "layer_spacing_in_the_crystal_Å": 7.35, "shortest_contact_between_layers_Å": 1.94}, "structure": {"free_layer": {"layer_group_in_its_standard_setting": "p31m", "cell": {"a": 5.37, "b": 5.37, "gamma": 120.0}, "columns": ["element", "x", "y", "height_Å", "moment_within_its_sphere_μB"], "atoms": [["Ni", 0.0, 0.6676, -0.722, 1.72], ["Ni", 0.3324, 0.3324, -0.722, 1.72], ["Ni", 0.6676, 0.0, -0.722, 1.72], ["Ge", 0.3333, 0.6667, 2.084, 0.0], ["Ge", 0.6667, 0.3333, 2.084, 0.0], ["O", 0.0, 0.3342, -1.735, 0.05], ["O", 0.3342, 0.0, -1.735, 0.05], ["O", 0.6658, 0.6658, -1.735, 0.05], ["O", 0.0, 0.0, 0.297, 0.05], ["O", 0.3333, 0.6667, 0.335, 0.1], ["O", 0.6667, 0.3333, 0.335, 0.1], ["O", 0.0, 0.3995, 2.693, 0.01], ["O", 0.3995, 0.0, 2.693, 0.01], ["O", 0.6006, 0.6006, 2.693, 0.01], ["H", 0.0, 0.3356, -2.693, 0.0], ["H", 0.3356, 0.0, -2.693, 0.0], ["H", 0.6644, 0.6644, -2.693, 0.0], ["H", 0.0, 0.0, 1.263, 0.0]], "relaxed_in": "r²SCAN+U+rVV10 (U = 2.4 eV on Ni)"}, "bulk_crystal": {"cell": {"a": 5.37, "c": 7.352}, "sites": [["Ni", "3c", 0.3309, 0, 0], ["Ge", "2b", "1/3", "2/3", 0.3859], ["O", "1a", 0, 0, 0.1475], ["O", "2b", "1/3", "2/3", 0.1526], ["O", "3c", 0.5888, 0, 0.4807], ["O", "3c", 0.6652, 0, 0.8705], ["H", "1a", 0, 0, 0.2785], ["H", "3c", 0.6607, 0, 0.7391]], "relaxed_in": "r²SCAN+U+rVV10 (U = 2.4 eV on Ni)", "starting_structure": "a calculated one from the Open Quantum Materials Database"}}, "ground_state": {"method": "r²SCAN+U+rVV10", "program": "dft", "energy_above_hull_meV_per_atom": 11, "magnetic_order": "ferromagnetic", "kind_of_order_is_decided_in_this_method": false}, "notes_on_the_results": {"notes": ["Where the edges lie is less sure than the gap, since other valleys may come close.", "The layer's gap in HSE06 isn't given, since that is set up only for a layer with a gap of its own whose two faces' vacuum levels differ by under 0.5 eV.", "The remaining notes are on the crystal's structure and ground state.", "The magnetic order is undecided, since the lowest states are too close to rank with confidence."]}, "run_times": {"this_property": ["r²SCAN+U+rVV10 single point, 9 runs (18 atoms, spin-polarised): from 15 s to 60 s (both of those: 100 k-points) on 4 vCPUs, summing to 5.6 min.", "r²SCAN+U+rVV10 relaxation in a fixed cell, 2 runs (18 atoms, 25 k-points, spin-polarised, cell with vacuum, 5 steps): 22 to 41 s each on 4 vCPUs.", "r²SCAN+U+rVV10 relaxation in a fixed cell (18 atoms, 100 k-points, spin-polarised, 6 steps): 4 s on one H100 GPU.", "r²SCAN+U+rVV10 relaxation in a fixed cell (18 atoms, 100 k-points, spin-polarised, 5 steps): 20 s on 16 vCPUs (AMD EPYC).", "r²SCAN+U+rVV10 single point with band energies, 2 runs (18 atoms, 25 k-points, spin-polarised, cell with vacuum): 16 s (bands at 20 k-points) and 17 s (bands at 39 k-points) on 16 vCPUs (AMD EPYC).", "Together these used 41 vCPU-minutes and 4 s of an H100."]}}